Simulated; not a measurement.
{"formula": "ScTaAg", "space_group": "P4/nmm", "property": "Bader charges", "method": {"name": "r²SCAN, with Bader's analysis of the density", "program": "our DFT code", "known_error": "In our tests on over 100 crystals, our DFT code's and VASP's mean charges of an element differed by 0.01 e in the median, and by about 0.3 e at most, in perchlorates, where our DFT code's match a calculation with all the electrons."}, "notes": ["A Bader charge is not an oxidation state: in a salt it's usually smaller, and in an alloy it also counts how the atoms share the space.", "Our own script averages the atoms' charges, and gives any maximum of the density on a bond between two like atoms of a non-metal or metalloid to those atoms.", "Electrons between the atoms, as in an electride, count as an atom's unless the density has a maximum there.", "The values leave out spin–orbit coupling."], "values": {"mean_charges_e": {"Sc": 1.47, "Ta": -0.55, "Ag": -0.92}, "mean_basin_volumes_Å3": {"Sc": 11.7, "Ta": 23.0, "Ag": 23.3}}, "structure": {"origin_choice": 2, "cell": {"a": 3.521, "c": 9.356}, "sites": [["Sc", "2c", 0.25, 0.25, 0.2419], ["Ta", "2c", 0.25, 0.25, 0.5632], ["Ag", "2c", 0.25, 0.25, 0.9174]], "relaxed_in": "r²SCAN", "starting_structure": "a calculated one from the Alexandria database"}, "ground_state": {"method": "r²SCAN", "program": "our DFT code", "energy_above_hull_meV_per_atom": 94, "magnetic_order": "none"}, "run_times": {"this_property": ["Our DFT code, r²SCAN single point with Bader charges (6 atoms, 768 k-points): 22 s on 4 vCPUs (AMD EPYC)."]}}